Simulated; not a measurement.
{"formula": "UO2", "space_group": "Fm-3m", "property": "the elastic constants, and the bulk, shear and Young's moduli", "method": {"name": "small strains, starting from the crystal as relaxed in r²SCAN+D3", "program": "our DFT code", "run_in": "r²SCAN+D3", "as_run": ["Our DFT code strained the relaxed crystal, in r²SCAN+D3."], "in_general": "The cell is strained slightly along each independent direction, its atoms are relaxed, and the elastic constants are read from the stresses, in the ground state's own method and magnetic order. The moduli are Hill's means for a dense polycrystal at 0 K. They say how a perfect crystal gives at first, and nothing of when it yields or breaks. Our DFT code, VASP or ABINIT gives the forces and stresses, and our own scripts fit the constants to them. Outside our DFT code they also relax the atoms, and they correct VASP's stress for its cutoff.", "caveats": ["A shear can turn the partly filled f orbitals, and so soften the crystal far more here than it really does, or even make it seem unstable."]}, "notes": ["Our DFT code strained the relaxed crystal, in r²SCAN+D3.", "A shear can turn the partly filled f orbitals, and so soften the crystal far more here than it really does, or even make it seem unstable."], "values": {"bulk_modulus_in_GPa": 203, "shear_modulus_in_GPa": 89, "Young's_modulus_in_GPa": 232}, "structure": {"cell": {"a": 5.455}, "sites": [["U", "4a", 0, 0, 0], ["O", "8c", 0.25, 0.25, 0.25]], "relaxed_in": "r²SCAN+D3", "starting_structure": "a measured one from the Crystallography Open Database"}, "notes_on_the_results": {"notes": ["Elastic constants in GPa (atoms relaxed under strains of about 1%, averaged over magnetic domains): C₁₁ = 376, C₁₂ = 117, C₄₄ = 68.7.", "A polycrystal, by Hill's mean: bulk modulus 203 GPa, shear modulus 88.7 GPa, Young's modulus 232 GPa, Poisson's ratio 0.31."]}, "run_times": {"this_calculation": ["Our DFT code, r²SCAN+D3 relaxation in a fixed cell for the elastic constants, 9 runs (6 atoms, 3,240 k-points, spin-polarised): from 45 s (1 step) to 3.7 min (3 steps) on 16 vCPUs (AMD EPYC), summing to 19 min."]}}